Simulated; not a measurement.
{"formula": "Na3Li3In2F12", "space_group": "Ia-3d", "property": "orbital make-up of the electronic states", "method": {"name": "r²SCAN, with Löwdin's projections of the states", "program": "our DFT code", "known_error": "In our tests on 61 crystals, our DFT code and VASP agreed within 0.05 eV on a centre and 1 point on a share nine times in ten, but another choice of orbitals often changes a share by 10 to 60% of itself, and typically moves a centre by 0.1 eV, or by 0.3 for an early metal's d and 0.7 for a metal's p."}, "notes": ["Our DFT code projects the states on free atoms' orbitals, made orthogonal by Löwdin's method, and our own script averages over energy, so counts and shares are approximate.", "A shell's centre is the mean energy of the middle 80% of its filled states, over all its element's atoms, and its marks are the means around their 10% and 90% points. Its count includes its share of the bonds, so a formally empty shell has one too.", "What a shell has below the lowest energy that is counted, as in the 2s bands of N, O and F, is left out, so its count can be short.", "Energies are from the valence-band top, and states are counted down to −12 eV, or −17 for In 5s. A shell may have gaps between its marks, so its centre is a mean and needn't be a level. Weight in a distant band can pull a mark far out, and the centre too.", "The shares of the highest filled and the lowest empty state are means over any states that are degenerate with them. Those within 0.3 eV can differ, since a flatter band nearby can outweigh that state.", "These states are calculated without spin–orbit coupling, which would split In 5p.", "The remaining notes are on the crystal's structure and ground state.", "The gap of a halide in r²SCAN is typically 25 to 35% too narrow, by our tests."], "caution": "Some of these results are doubtful; see the notes after them.", "structure": {"cell": {"a": 12.599}, "sites": [["Na", "24c", 0.125, 0, 0.25], ["Li", "24d", 0.375, 0, 0.25], ["In", "16a", 0, 0, 0], ["F", "96h", 0.0305, 0.055, 0.6524]], "relaxed_in": "r²SCAN", "starting_structure": "a measured one from the Crystallography Open Database"}, "values": {"filled_shells": {"In 5s": {"electrons_per_atom": 0.4, "centre_eV": -3.63, "lower_mark_eV": -3.7, "upper_mark_eV": -3.5}, "In 5p": {"electrons_per_atom": 0.5, "centre_eV": -2.09, "lower_mark_eV": -2.4, "upper_mark_eV": -1.3}, "F 2p": {"electrons_per_atom": 5.7, "centre_eV": -1.02, "lower_mark_eV": -2.5, "upper_mark_eV": -0.2}}, "shares_within_0.3_eV_of_the_valence_band_top_percent": {"F 2p": 97, "the rest": 3}, "shares_within_0.3_eV_of_the_conduction_band_bottom_percent": {"In 5s": 28, "F 2p": 11, "In 5p": 1, "the rest": 61}, "shares_of_the_highest_filled_state_percent": {"F 2p": 96, "the rest": 4}, "shares_of_the_lowest_empty_state_percent": {"In 5s": 26, "F 2p": 9, "the rest": 65}}, "ground_state": {"method": "r²SCAN", "program": "our DFT code", "energy_above_hull_meV_per_atom": 0, "magnetic_order": "none"}, "notes_on_the_results": {"notes": ["The rest of the states lies in shells that aren't named, such as most elements' outer s, or in no orbital, as between the atoms. At the conduction-band bottom it is so large that the named shells are a poor description. Most metals' empty p shells aren't projected on, so their neighbours' counts and shares take in part of that weight."]}, "run_times": {"this_property": ["Our DFT code, r²SCAN single point with density of states (80 atoms, 3×3×3 k-mesh, 7×7×7 k-mesh for the density of states): 2.1 min on 16 vCPUs (Intel Xeon)."]}}